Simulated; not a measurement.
{"formula": "ZnInGaO4", "space_group": "R3m", "property": "point defect", "of": {"defect": "Sc on Zn's site"}, "method": {"name": "HSE06 supercell at one k-point, with the atoms relaxed from where r²SCAN left them after a search in PBEsol, and corrected for its size, with r²SCAN's changes of energy in a larger supercell of 175 atoms", "program": "VASP 6.6.1, with our DFT code for the band gap and the permittivities, and pydefect 0.10.1 for the correction", "known_error": "Twenty donors' levels were 0.13 eV from measured ones on average, but the eight deeper than 0.1 eV were 0.3 off and the worst 1.2; those tests had no larger supercell and no relaxation in the hybrid. This method failed a later check on 3d metals on a host atom's site, though it would have passed without the cases in Ge. It missed 10 of 29 measured levels, and we allowed at most a fifth. With each missed one put at a band edge, it was off by 22% of the gap on average, and a guess of mid-gap by 22%. That leaves out 16 more, which it hadn't settled or hadn't been run for. Of the 14 in hosts other than Ge it missed 1, and was off by 9%, against that guess's 22%."}, "notes": ["Charges from +1 to −1 were calculated, in a supercell of 63 atoms whose images lie 9.9 Å apart. There, at one mean-value k-point, away from Γ, VASP relaxed eleven defect structures with PBEsol, and then, with r²SCAN, the best at each charge that the defect held. A relaxation stops, often at its first step in the second functional, once it is predicted to gain under 4 meV more in the first or 8 meV in the second, and that gain is counted. One that runs out of steps may have up to 50 meV left. The size correction (after Kumagai and Oba) uses a static permittivity of 9.4 to 13.0 by axis.", "Only the nearest neighbours are listed, so longer bonds may be left out.", "The remaining notes are on the crystal's structure and ground state.", "The gap of an oxide of Zn, Cd, In or tetravalent Sn in r²SCAN is often half the real one."], "caution": "Some of these results are doubtful; see the notes after them.", "values": {"host_band_gap_eV": 3.03, "stable_charges": [1, 0], "further_charges_may_be_stable": true, "transition_levels": [{"charges": "+1/0", "above_valence_band_eV": 3.0, "below_conduction_band_eV": 0.03, "kind": "shallow donor"}]}, "structure": {"cell": {"a": 3.311, "c": 25.764}, "sites": [["Zn", "3a", 0, 0, 0], ["In", "3a", 0, 0, 0.2157], ["Ga", "3a", 0, 0, 0.4316], ["O", "3a", 0, 0, 0.0977], ["O", "3a", 0, 0, 0.3553], ["O", "3a", 0, 0, 0.5074], ["O", "3a", 0, 0, 0.9235]], "relaxed_in": "r²SCAN", "starting_structure": "a calculated one from the Materials Project"}, "ground_state": {"method": "r²SCAN", "program": "our DFT code", "energy_above_hull_meV_per_atom": 22, "magnetic_order": "none"}, "notes_on_the_results": {"notes": ["VASP then relaxed the perfect cell and two of the defect's structures in HSE06, on the same lattice. The perfect cell's atoms moved by up to 0.02 Å, which gained 0.02 eV, and the defect's structures were given the same moves beforehand. The valence-band top is the perfect cell's highest level, moved by r²SCAN's step from its k-point to the true top. The gap of 3.03 eV is HSE06's by our DFT code on r²SCAN's structure, plus the 0.02 eV by which relaxing widened it at the cell's k-point.", "With r²SCAN, VASP also relaxed the states that are stable or nearly so in a larger supercell, of 175 atoms whose images lie 12.8 Å apart, and corrected them likewise. That changed their energies by −0.02 eV at +1. HSE06 wasn't run in that cell, and its energies at those charges are given the same changes.", "As the Fermi level rises through the gap, the defect's charge goes from +1 to 0. (+1/0) is shallow: no deeper state of its electron was found, and a hydrogen-like model with a calculated band mass of 0.23 free-electron masses binds it by roughly 0.029 eV. No negative state was found to be stable in the gap.", "Counting from the valence-band top, the study from r²SCAN's energies, in HSE06's gap of 3.01 eV on r²SCAN's structure, has (+1/0) shallow, about 0.029 eV from the conduction-band bottom by a hydrogen-like model.", "At a charge of +1, it has 5 O at 2.00 to 2.31 Å, where Zn had 4 O at 1.99 Å.", "In HSE06 some of the charge is in a band at a charge of 0, so that state is left out.", "The defect's own relaxation in HSE06 gained 0.02 eV at +1.", "Where Sc has a partly filled d or f shell, its levels are less sure, since its starting structures and spins come from semilocal functionals, and a hybrid too can misplace such a shell. At a charge of −1 the extra electrons spread widely from each of the search's usual starting structures that settled in PBEsol, whose conduction band lies too low. So four distorted starting structures were relaxed again at a k-point where that band lies 1.12 eV higher. None gave a settled structure with those electrons localised in the gap. A DX centre isn't ruled out.", "These further numbers aren't settled. A state at a charge of 0 isn't counted, since some of the charge is in a band. If it is counted, then by HSE06's own states, at +1 and 0, (+1/0) lies 0.64 eV inside the conduction band. The energy of so spread an electron depends on the cell. At its one k-point, the perfect crystal's lowest empty level lies 0.98 eV above the conduction-band bottom, and the electron gains up to 0.18 eV by exchange with itself.", "A shallow level's depth isn't the hybrid's own, since the model takes its mass and permittivity from the study in r²SCAN. HSE06 often makes so wide a gap too narrow, by a few tenths of an eV or, in the widest, by over 2 eV, so levels may lie further from one edge or both than is given, and one just inside the true gap may be missed.", "The functionals r²SCAN, HSE06 and DD-RSH-CAM agree that this defect can turn positive (a donor level), and that it is stable at a charge of +1 and 0. A level counts here however deep it is, and needn't dope the crystal. Further charges may be stable in each. The one level that can be compared is (+1/0): r²SCAN, HSE06 and DD-RSH-CAM make it shallow by the same hydrogen-like model, and differ by under 1% of the gap. These results aren't independent: each hybrid starts from r²SCAN's structures and spins and tries no other charge, and r²SCAN takes HSE06's band edges.", "Across a series of dopants on Zn's site in this crystal, r²SCAN, HSE06 and DD-RSH-CAM mostly agree on the trend of the levels that all three give as values. Among 15 dopants, 74 pairs of those levels have the same charges and lie at least 5% of the gap apart in some functional, and all three put 62 of these pairs in the same order. That leaves out any level that one of them doesn't settle, on which they may agree less. On whether a dopant can turn positive, negative, both or neither anywhere in the gap, they agree for 13 of the 15 whose stable charges all three give."]}, "run_times": {"this_property": ["Our DFT code, r²SCAN single point (7 atoms, 121 k-points): 4 s on 4 vCPUs (AMD EPYC).", "Our DFT code, HSE06 single point with band energies (7 atoms, 121 k-points, bands at 3 k-points): 31 s on 16 vCPUs (AMD EPYC).", "Our DFT code, r²SCAN single point with band energies (7 atoms, 432 k-points, bands at 4 k-points): 5 s on 4 vCPUs (AMD EPYC).", "Our DFT code, r²SCAN DFPT Γ-point phonons, permittivity and Born charges with their ground state (7 atoms, 256 k-points, further k-points of its own for the field's response): 15 s on 16 vCPUs (AMD EPYC).", "pydefect, finite-size charge corrections, 12 runs: 2 s each on 4 vCPUs, summing to 24 s.", "Its runs, timed or not, include those on the perfect crystal, and the semilocal search for the defect's structures."]}}